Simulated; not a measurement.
{"formula": "Y2Zn2In", "space_group": "Cmmm", "property": "optical response and colour of a metal", "method": {"name": "r²SCAN", "program": "dft", "known_error": "In our tests on 21 metals, its reflectance near 633 nm missed the measured one by 4 percentage points in the median, but by 19 to 28 in copper, TiN and AuAl₂, and in an earlier test by 38 in VN."}, "notes": ["The spectrum is that of independent particles, without local fields or spin–orbit coupling. The free electrons' damping isn't calculated, but taken as 0.1 eV. The transitions between bands are smeared by 0.1 eV, and their lifetimes, which would smooth peaks and dips, are left out.", "A reflectance is a flat surface's at normal incidence, and the colour is that of its mirror reflection in daylight. They and ε are means over polarisations. The film is free-standing and has that mean ε, and the sunlight is AM1.5G. The sphere is far smaller than the wavelength, and a value for a range is a mean over photon energy. The dip is the lowest clear local minimum from 390 to 750 nm, and its place is only rough.", "The lowest plasmon is taken as the first energy at which ε₁ rises through zero with an ε₂ under 2, or under 5 if that zero is sharp. The strongest peak of energy loss can lie far higher. Over 8 eV ε₁ often grazes zero, so the plasmon can be many eV wide, and another zero could have counted. Its energy hasn't been tested against measurement."], "values": {"unscreened_plasma_energy_of_free_electrons_eV": 4.29, "least_unscreened_plasma_energy_over_polarisations_eV": 3.64, "polarisation_of_plasmon_and_onset": "along c", "lowest_plasmon_eV": 12.81, "interband_onset_eV": null, "reflectance_percent": {"450 nm": 48, "550 nm": 42, "633 nm": 46, "650 nm": 48}, "permittivity_at_633_nm": {"ε1": -0.76, "ε2": 12}, "dip_in_reflectance": {"wavelength_nm": 570, "reflectance_percent": 41}, "interband_ε2": {"0.5 eV": 70, "0.75 eV": 40, "1 eV": 18, "1.25 eV": 13, "1.5 eV": 18, "2 eV": 11, "3 eV": 12, "5 eV": 7.2}, "plasmonic_quality_−ε1/ε2_at_633_nm": 0.07, "colour_CIELAB": {"L*": 72, "a*": 2, "b*": -5, "C*": 5}, "sunlight_absorbed_by_an_opaque_piece_percent": 43, "daylight_through_a_10_nm_film_percent": 34, "width_of_hyperbolic_range_eV": 0.0, "absorption_of_a_small_sphere_in_water_um2_per_um3": {"400 to 700 nm": 18, "700 to 1350 nm": 8.1}, "mean_interband_ε2_from_800_to_2500_nm": 28}, "structure": {"cell": {"a": 4.366, "b": 14.084, "c": 3.667}, "sites": [["Y", "4i", 0, 0.1267, 0], ["Zn", "4j", 0, 0.2962, 0.5], ["In", "2c", 0.5, 0, 0.5]], "relaxed_in": "r²SCAN", "starting_structure": "a calculated one from the Alexandria database"}, "ground_state": {"method": "r²SCAN", "program": "dft", "energy_above_hull_meV_per_atom": 17, "magnetic_order": "none"}, "notes_on_the_results": {"notes": ["The free electrons' plasma energy is 4.29 eV (3.6 along a, 4.2 along b and 5.0 along c). The plasmon is given for light polarised along c, where the crystal conducts best. That polarisation's ε₁ first rises through zero at 1.90 eV, but with an ε₂ of 10 that is too damped to count as a plasmon. The lowest zero that is sharp, or has little loss, is the plasmon at 12.81 eV.", "Up to 8 eV, the mean ε₂ of the transitions between bands has local peaks of 18 at 1.5 eV and 16 at 2.5 eV. For light polarised along c, the ε₂ of the transitions between bands is already over 1 at 0.3 eV, the lowest energy that is looked at, so no onset is given. A clear window, in which it stays under 1 just above the plasmon, is looked for only where the plasmon lies under 5 eV.", "At 633 nm, by axis, ε is −1.3 + 9.7i along a, −2.0 + 15i along b and 1.1 + 10i along c. Depending on the polarisation, it reflects 45% along a, 52% along b and 41% along c, a contrast of 11 points.", "Between 0.5 and 5 eV, a small sphere of it in water absorbs with its most prominent peak at 2.00 eV, where its cross-section for each volume is 17 μm² per μm³ and ε is −0.56 + 9.3i for the polarisation that absorbs most. By 5 eV that cross-section has risen further, to 78. The sphere's plasmon needs ε₁ near −3.5 and a small ε₂.", "From 2.39 eV to 3.25 eV, ε₁ is negative for one polarisation and positive for another, and that is the widest of several such stretches. But to count as hyperbolic it has to be larger in size than ε₂ in both, and no such range is 0.05 eV wide. Within that stretch it comes nearest at 3.12 eV, where ε is −1.6 + 10i along a, 2.2 + 14i along b and −2.0 + 13i along c."]}, "run_times": {"this_property": ["r²SCAN single point with independent-particle optics (5 atoms, 576 k-points, 288-point k-mesh for the optics, 74 bands, k·p interpolation between the k-points): 55 s on 4 vCPUs (AMD EPYC)."]}}